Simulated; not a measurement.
{"formula": "Mg14ZnSn", "space_group": "P-6m2", "property": "Mössbauer parameters", "of": {"nucleus": "119Sn"}, "method": {"name": "r²SCAN", "program": "dft", "known_error": "In our tests its isomer shifts missed 27 measured ones by 0.12 mm/s on average, and its splittings were typically a quarter off, and too large for tin(II)."}, "notes": ["The parameters are for atoms at rest. Velocities are for the γ ray of 23.87 keV. The splitting has the sign of eQVzz, for the excited level's tabulated quadrupole moment Q of −132 mb (Stone, IAEA, INDC(NDS)-0833, 2021).", "The isomer shift is against CaSnO₃ or SnO₂, from the density at the nucleus by a straight line that is fitted to the measured shifts of 27 sites. How well it ranks similar crystals hasn't been tested.", "Spin–orbit coupling is left out, which can move the gradients at and beside Sn. In our tests it moved some heavy elements' by next to nothing, and Bi's in Bi₂Se₃ by over half."], "caution": "The crystal's structure or ground state is in some doubt; see the notes after the results.", "values": {"sites": {"Sn": {"isomer_shift_mm_per_s": 2.27, "quadrupole_splitting_mm_per_s": -0.32, "Vzz_1e21_V_per_m2": 3.89, "asymmetry": 0, "Vzz_axis": "along c"}}}, "structure": {"cell": {"a": 6.286, "c": 10.236}, "sites": [["Mg", "2g", 0, 0, 0.2502], ["Mg", "3j", 0.8345, 0.1655, 0], ["Mg", "3k", 0.8334, 0.1666, 0.5], ["Mg", "6n", 0.4989, 0.5011, 0.2439], ["Zn", "1c", "1/3", "2/3", 0], ["Sn", "1d", "1/3", "2/3", 0.5]], "relaxed_in": "r²SCAN", "starting_structure": "a calculated one from the Materials Project"}, "ground_state": {"method": "r²SCAN", "program": "dft", "energy_above_hull_meV_per_atom": 47, "magnetic_order": "none"}, "notes_on_the_results": {"notes": ["By Löwdin's projections, Sn's valence shell holds 1.86 s and 4.16 p electrons, of which the p orbital along the axis of Vzz holds 1.39 electrons, and the two across it 1.39 each on average. These counts move charge from anions to cations, so they compare only between sites with like neighbours, and to about 0.03 electron. In our tests an imbalance of under 0.2 electron followed the gradient poorly. In a few test crystals an s electron was worth about +3.6 mm/s of shift, and a p electron −0.4.", "The remaining notes are on the crystal's structure and ground state.", "Learned potentials relaxed some other structures of this formula and put them higher, and DFT didn't calculate them, so one may still be lower."]}, "run_times": {"this_property": ["r²SCAN single point with electric field gradients (16 atoms, 700 k-points): 15 s on 16 vCPUs (AMD EPYC).", "r²SCAN single point with electric field gradients (16 atoms, 320 k-points): 24 s on 4 vCPUs (AMD EPYC).", "r²SCAN single point (16 atoms, 847 k-points): 30 s on 16 vCPUs (AMD EPYC).", "Together these used 14 vCPU-minutes."]}}